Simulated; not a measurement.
{"formula": "InGa3N4", "space_group": "P3m1", "property": "point defect", "of": {"defect": "O on N's site", "site": ["N", "1b", "1/3", "2/3", 0.9181]}, "method": {"name": "HSE06 supercell at one k-point, with the atoms held where r²SCAN left them after a search in PBEsol, and corrected for its size", "program": "VASP 6.6.1, with our DFT code for the band gap and the permittivities, and pydefect 0.10.1 for the correction"}, "notes": ["Only the nearest neighbours are listed, so longer bonds may be left out.", "A shallow level's depth isn't the hybrid's own, since the model takes its mass and permittivity from the study in r²SCAN."], "values": {"host_band_gap_eV": 1.86, "stable_charges": [1, 0], "transition_levels": [{"charges": "+1/0", "above_valence_band_eV": 1.84, "below_conduction_band_eV": 0.02, "kind": "shallow donor"}]}, "structure": {"cell": {"a": 3.267, "c": 10.718}, "sites": [["In", "1a", 0, 0, 0], ["Ga", "1a", 0, 0, 0.4997], ["Ga", "1b", "1/3", "2/3", 0.2605], ["Ga", "1b", "1/3", "2/3", 0.7387], ["N", "1a", 0, 0, 0.2031], ["N", "1a", 0, 0, 0.6814], ["N", "1b", "1/3", "2/3", 0.4422], ["N", "1b", "1/3", "2/3", 0.9181]], "relaxed_in": "r²SCAN", "starting_structure": "a calculated one from the Alexandria database"}, "ground_state": {"method": "r²SCAN", "program": "our DFT code", "energy_above_hull_meV_per_atom": 64, "magnetic_order": "none"}, "notes_on_the_results": {"notes": ["Charges from +1 to −1 were calculated, in a supercell of 72 atoms whose images lie 9.8 Å apart. There, at one mean-value k-point, away from Γ, VASP relaxed 13 defect structures with PBEsol, and then, with r²SCAN, the best at each charge that the defect held. A relaxation stops, often at its first step in the second functional, once it is predicted to gain under 4 meV more in the first or 8 meV in the second, and that gain is counted. One that runs out of steps may have up to 50 meV left. The size correction (after Kumagai and Oba) uses a static permittivity of 10.8 to 11.2 by axis. Of three sites it is on the one that is lowest at a charge of +1, by 0.52 and 0.72 eV in PBEsol. Its other charges were started only there, and on another site its levels may differ. Of the four sites that N has, only three were calculated.", "VASP then ran HSE06 on two of the defect's structures and on the perfect cell, with the atoms held. Those are the states that were stable in r²SCAN or might become so, and the hybrid hasn't tested any other charge. The valence-band top is the perfect cell's highest level, moved by r²SCAN's step from its k-point to the true top, and the gap of 1.9 eV is HSE06's by our DFT code.", "As the Fermi level rises through the gap, the defect's charge goes from +1 to 0. (+1/0) is shallow: no deeper state of its electron was found, and a hydrogen-like model with a calculated band mass of 0.15 free-electron masses binds it by roughly 0.017 eV. No negative state was found to be stable in the gap.", "Counting from the valence-band top, the study from r²SCAN's energies, in the same gap, has (+1/0) shallow, about 0.017 eV from the conduction-band bottom by a hydrogen-like model.", "At a charge of +1, it has 1 Ga at 1.98 Å and 3 In at 2.13 Å, where N had 1 Ga at 1.92 Å and 3 In at 2.08 Å.", "At a charge of −1 the extra electrons spread widely from each of the search's usual starting structures that settled in PBEsol, whose conduction band lies too low. So four distorted starting structures were relaxed again at a k-point where that band lies 0.77 eV higher. The lowest structure that kept those electrons localised was relaxed in r²SCAN at the usual k-point, and kept them there too.", "The remaining notes are on the crystal's structure and ground state.", "At its size, the gap in r²SCAN is typically 20 to 40% too narrow, by our tests, and can be under half the real one."], "on_the_method": {"known_error": "Twenty donors' levels were 0.13 eV from measured ones on average, but the eight deeper than 0.1 eV were 0.3 off and the worst 1.2."}}, "run_times": {"this_property": ["Our DFT code, r²SCAN single point (8 atoms, 144 k-points): 4 s on 4 vCPUs (AMD EPYC).", "Our DFT code, HSE06 single point (8 atoms, 192 k-points): 21 s on 16 vCPUs (AMD EPYC).", "Our DFT code, r²SCAN single point with band energies (8 atoms, 225 k-points, bands at 4 k-points): 5 s on 4 vCPUs (AMD EPYC).", "Our DFT code, r²SCAN DFPT Γ-point phonons, permittivity and Born charges with their ground state (8 atoms, 225 k-points, 972-point k-mesh for the density and further k-points of its own for the field's response): 68 s on 16 vCPUs (AMD EPYC).", "pydefect, finite-size charge corrections, 14 runs: 2 to 3 s each on 4 vCPUs (AMD EPYC), summing to 33 s.", "Its runs, timed or not, include those on the perfect crystal, and the semilocal search for the defect's structures."]}}